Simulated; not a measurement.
{"formula": "SiAs", "space_group": "Cmc2_1", "property": "electric field gradients and quadrupole couplings", "method": {"name": "r²SCAN+rVV10", "program": "dft", "known_error": "In our tests on 74 crystals, 83 quadrupole couplings of various elements lay typically 10% from the measured ones, and within 25% four times in five, though small ones can be far off."}, "notes": ["The gradients are for atoms at rest. Vzz is the tensor's principal value of largest size. A coupling is the size of eQVzz/h, for the isotope's tabulated quadrupole moment Q (Stone, IAEA, INDC(NDS)-0833, 2021). A site's number counts its element's sites in the structure's order.", "The remaining notes are on the crystal's structure and ground state.", "The gap in r²SCAN+rVV10 is typically 20 to 30% too narrow, by our tests."], "values": {"sites": {"Si1": {"Vzz_1e21_V_per_m2": -2.42, "asymmetry": 0.1}, "Si2": {"Vzz_1e21_V_per_m2": -2.41, "asymmetry": 0.09}, "Si3": {"Vzz_1e21_V_per_m2": -2.11, "asymmetry": 0.02}, "Si4": {"Vzz_1e21_V_per_m2": -2.02, "asymmetry": 0.03}, "Si5": {"Vzz_1e21_V_per_m2": -2.08, "asymmetry": 0.02}, "Si6": {"Vzz_1e21_V_per_m2": -2.04, "asymmetry": 0.04}, "As1": {"Vzz_1e21_V_per_m2": -8.83, "asymmetry": 0.23, "Vzz_axis": "at 57° to its shortest bond (to Si)", "isotope": "75As", "quadrupole_coupling_size_MHz": 66.4, "highest_NQR_line_MHz": 33.5}, "As2": {"Vzz_1e21_V_per_m2": -9.72, "asymmetry": 0.07, "Vzz_axis": "at 59° to its shortest bond (to Si)", "isotope": "75As", "quadrupole_coupling_size_MHz": 73.1, "highest_NQR_line_MHz": 36.6}, "As3": {"Vzz_1e21_V_per_m2": -9.07, "asymmetry": 0.22, "Vzz_axis": "at 57° to its shortest bond (to Si)", "isotope": "75As", "quadrupole_coupling_size_MHz": 68.2, "highest_NQR_line_MHz": 34.4}, "As4": {"Vzz_1e21_V_per_m2": -7.88, "asymmetry": 0.17, "Vzz_axis": "at 51° to its shortest bond (to Si)", "isotope": "75As", "quadrupole_coupling_size_MHz": 59.3, "highest_NQR_line_MHz": 29.8}, "As5": {"Vzz_1e21_V_per_m2": -9.66, "asymmetry": 0.07, "Vzz_axis": "at 59° to its shortest bond (to Si)", "isotope": "75As", "quadrupole_coupling_size_MHz": 72.6, "highest_NQR_line_MHz": 36.3}, "As6": {"Vzz_1e21_V_per_m2": -8.06, "asymmetry": 0.17, "Vzz_axis": "at 51° to its shortest bond (to Si)", "isotope": "75As", "quadrupole_coupling_size_MHz": 60.6, "highest_NQR_line_MHz": 30.5}}}, "structure": {"cell": {"a": 3.664, "b": 21.223, "c": 14.201}, "sites": [["Si", "4a", 0, 0.0619, 0], ["Si", "4a", 0, 0.1684, 0.0415], ["Si", "4a", 0, 0.2037, 0.6096], ["Si", "4a", 0, 0.2062, 0.4454], ["Si", "4a", 0, 0.434, 0.9318], ["Si", "4a", 0, 0.4365, 0.0961], ["As", "4a", 0, 0.0011, 0.1432], ["As", "4a", 0, 0.1134, 0.3521], ["As", "4a", 0, 0.2293, 0.8984], ["As", "4a", 0, 0.3129, 0.6458], ["As", "4a", 0, 0.3437, 0.1893], ["As", "4a", 0, 0.4569, 0.3956]], "relaxed_in": "r²SCAN+rVV10", "starting_structure": "a guess, made by putting other elements into another crystal's structure, and relaxing or resizing it with learned potentials"}, "ground_state": {"method": "r²SCAN+rVV10", "program": "dft", "energy_above_hull_meV_per_atom": 0, "magnetic_order": "none"}, "notes_on_the_results": {"notes": ["By Löwdin's projections, As2's p orbital along the axis of Vzz holds 1.33 electrons, and the two across it 1.06 each on average; As3's p orbital along the axis of Vzz holds 1.34 electrons, and the two across it 1.08 each on average; As5's p orbital along the axis of Vzz holds 1.34 electrons, and the two across it 1.06 each on average. These counts move charge from anions to cations, so they compare only between sites with like neighbours, and to about 0.03 electron. In our tests such counts followed large changes of a gradient, but not always those of about 10%."]}, "run_times": {"this_property": ["r²SCAN+rVV10 single point with electric field gradients (24 atoms, 80 k-points): 22 s on 16 vCPUs (AMD EPYC).", "r²SCAN+rVV10 single point (24 atoms, 80 k-points): 29 s on 16 vCPUs (AMD EPYC).", "Together these used 14 vCPU-minutes."]}}